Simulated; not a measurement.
{"series": "On SrF₂(111), one Sr atom takes one OCH₃ after another", "what_changes": "their number", "about": "These values are gathered from the members' own records, and the series may have further members that aren't given here. A pair of members is compared in the methods that have both. The methods disagree on it if two put it in opposite orders, each by more than any stated margin, and it's otherwise too close to tell if one is within that margin. Signs are counted likewise. A percentage is null where the mean size is within the margin. Agreement between methods doesn't show that they're right.", "quantities": [{"quantity": "the energy to take up the last ligand from its acid, in eV", "methods_and_checks": ["A model of a step in thermal atomic layer etching. Materials and reagents are varied systematically, so this pair needn't be a known or workable etch. Each value is the energy of its equation's right side less the left, so a large positive one is a very unfavourable step. What isn't in square brackets is a gas. Each gas is the one written molecule, though some would condense or form dimers, as those of Al and Ga do strongly. Plane-wave PAW DFT, with no zero-point terms. Learned potentials proposed the structures, r²SCAN+rVV10 converged them, and any other method is a single point on those. RPBE has no dispersion term, so can put a state that dispersion binds, as it does a large adsorbed molecule, far too high. This sort missed our check against the temperatures at which chlorosilanes and TiCl₄ begin to etch fluoride powders, which tests only an order. Over 17 cases, the energy of an atom's whole removal from one flat face in r²SCAN+rVV10 put 28 of 38 like pairs (74%) in the measured order, where the mark was 75% and chance gives 50%. Those cases rest on seven slabs, and no other ligand or sort of surface was tested. With two or more ligands on the atom, one search alone can miss a far lower form. "], "members": [{"member": "1", "note": "[surface] + CH₃OH → [Sr with 1 OCH₃] + HF.", "r²SCAN+rVV10": 0.89, "HSE06-D3(BJ)": 0.79, "rev-vdW-DF2": 0.84, "RPBE": 1.0, "ωB97M-V": 0.88}, {"member": "2", "note": "[Sr with 1 OCH₃] + CH₃OH → [Sr with 2 OCH₃] + HF.", "r²SCAN+rVV10": 0.87, "HSE06-D3(BJ)": 0.8, "rev-vdW-DF2": 0.84, "RPBE": 1.08, "ωB97M-V": 0.87}], "agreement": {"margin": 0.03, "all methods but RPBE": {"on_each_member's_sign": {"agree": 2, "disagree": 0}, "on_each_pair's_order": {"agree": 0, "disagree": 0, "too_close_to_tell": 1}}, "all methods": {"on_each_member's_sign": {"agree": 2, "disagree": 0}, "on_each_pair's_order": {"agree": 0, "disagree": 0, "too_close_to_tell": 1}}, "HSE06-D3(BJ) against r²SCAN+rVV10": {"on_each_member's_sign": {"agree": 2, "disagree": 0}, "on_each_pair's_order": {"agree": 0, "disagree": 0, "too_close_to_tell": 1}, "mean_difference": -0.085, "mean_absolute_difference_as_percent_of_the_mean_size": 9.7, "mean_absolute_difference_in_changes_between_members_as_percent_of_their_mean_size": null}, "rev-vdW-DF2 against r²SCAN+rVV10": {"on_each_member's_sign": {"agree": 2, "disagree": 0}, "on_each_pair's_order": {"agree": 0, "disagree": 0, "too_close_to_tell": 1}, "mean_difference": -0.04, "mean_absolute_difference_as_percent_of_the_mean_size": 4.5, "mean_absolute_difference_in_changes_between_members_as_percent_of_their_mean_size": null}, "ωB97M-V against r²SCAN+rVV10": {"on_each_member's_sign": {"agree": 2, "disagree": 0}, "on_each_pair's_order": {"agree": 0, "disagree": 0, "too_close_to_tell": 1}, "mean_difference": -0.005, "mean_absolute_difference_as_percent_of_the_mean_size": 0.6, "mean_absolute_difference_in_changes_between_members_as_percent_of_their_mean_size": null}, "RPBE against r²SCAN+rVV10": {"on_each_member's_sign": {"agree": 2, "disagree": 0}, "on_each_pair's_order": {"agree": 0, "disagree": 0, "too_close_to_tell": 1}, "mean_difference": 0.16, "mean_absolute_difference_as_percent_of_the_mean_size": 18.2, "mean_absolute_difference_in_changes_between_members_as_percent_of_their_mean_size": null}}}, {"quantity": "the energy for the atom to leave with its ligands, in eV", "methods_and_checks": ["A model of a step in thermal atomic layer etching. Materials and reagents are varied systematically, so this pair needn't be a known or workable etch. Each value is the energy of its equation's right side less the left, so a large positive one is a very unfavourable step. What isn't in square brackets is a gas. Each gas is the one written molecule, though some would condense or form dimers, as those of Al and Ga do strongly. Plane-wave PAW DFT, with no zero-point terms. Learned potentials proposed the structures, r²SCAN+rVV10 converged them, and any other method is a single point on those. RPBE has no dispersion term, so can put a state that dispersion binds, as it does a large adsorbed molecule, far too high. This sort missed our check against the temperatures at which chlorosilanes and TiCl₄ begin to etch fluoride powders, which tests only an order. Over 17 cases, the energy of an atom's whole removal from one flat face in r²SCAN+rVV10 put 28 of 38 like pairs (74%) in the measured order, where the mark was 75% and chance gives 50%. Those cases rest on seven slabs, and no other ligand or sort of surface was tested. With two or more ligands on the atom, one search alone can miss a far lower form. "], "members": [{"member": "1", "note": "[Sr with 1 OCH₃] → [vacancy] + SrF(OCH₃).", "r²SCAN+rVV10": 6.61, "HSE06-D3(BJ)": 6.54, "rev-vdW-DF2": 6.07, "RPBE": 4.78, "ωB97M-V": 6.7}, {"member": "2", "note": "[Sr with 2 OCH₃] → [vacancy] + Sr(OCH₃)₂.", "r²SCAN+rVV10": 6.44, "HSE06-D3(BJ)": 6.42, "rev-vdW-DF2": 5.91, "RPBE": 4.42, "ωB97M-V": 6.53}], "agreement": {"margin": 0.03, "all methods but RPBE": {"on_each_member's_sign": {"agree": 2, "disagree": 0}, "on_each_pair's_order": {"agree": 1, "disagree": 0}}, "all methods": {"on_each_member's_sign": {"agree": 2, "disagree": 0}, "on_each_pair's_order": {"agree": 1, "disagree": 0}}, "HSE06-D3(BJ) against r²SCAN+rVV10": {"on_each_member's_sign": {"agree": 2, "disagree": 0}, "on_each_pair's_order": {"agree": 1, "disagree": 0}, "mean_difference": -0.045, "mean_absolute_difference_as_percent_of_the_mean_size": 0.7, "mean_absolute_difference_in_changes_between_members_as_percent_of_their_mean_size": 29.4}, "rev-vdW-DF2 against r²SCAN+rVV10": {"on_each_member's_sign": {"agree": 2, "disagree": 0}, "on_each_pair's_order": {"agree": 1, "disagree": 0}, "mean_difference": -0.535, "mean_absolute_difference_as_percent_of_the_mean_size": 8.2, "mean_absolute_difference_in_changes_between_members_as_percent_of_their_mean_size": 5.9}, "ωB97M-V against r²SCAN+rVV10": {"on_each_member's_sign": {"agree": 2, "disagree": 0}, "on_each_pair's_order": {"agree": 1, "disagree": 0}, "mean_difference": 0.09, "mean_absolute_difference_as_percent_of_the_mean_size": 1.4, "mean_absolute_difference_in_changes_between_members_as_percent_of_their_mean_size": 0.0}, "RPBE against r²SCAN+rVV10": {"on_each_member's_sign": {"agree": 2, "disagree": 0}, "on_each_pair's_order": {"agree": 1, "disagree": 0}, "mean_difference": -1.93, "mean_absolute_difference_as_percent_of_the_mean_size": 29.5, "mean_absolute_difference_in_changes_between_members_as_percent_of_their_mean_size": 111.8}}}, {"quantity": "the energy of the whole removal from this site, in eV", "methods_and_checks": ["A model of a step in thermal atomic layer etching. Materials and reagents are varied systematically, so this pair needn't be a known or workable etch. Each value is the energy of its equation's right side less the left, so a large positive one is a very unfavourable step. What isn't in square brackets is a gas. Each gas is the one written molecule, though some would condense or form dimers, as those of Al and Ga do strongly. Plane-wave PAW DFT, with no zero-point terms. Learned potentials proposed the structures, r²SCAN+rVV10 converged them, and any other method is a single point on those. RPBE has no dispersion term, so can put a state that dispersion binds, as it does a large adsorbed molecule, far too high. This sort missed our check against the temperatures at which chlorosilanes and TiCl₄ begin to etch fluoride powders, which tests only an order. Over 17 cases, the energy of an atom's whole removal from one flat face in r²SCAN+rVV10 put 28 of 38 like pairs (74%) in the measured order, where the mark was 75% and chance gives 50%. Those cases rest on seven slabs, and no other ligand or sort of surface was tested. With two or more ligands on the atom, one search alone can miss a far lower form. "], "members": [{"member": "1", "note": "[surface] + CH₃OH → [vacancy] + SrF(OCH₃) + HF.", "r²SCAN+rVV10": 7.51, "HSE06-D3(BJ)": 7.33, "rev-vdW-DF2": 6.91, "RPBE": 5.78, "ωB97M-V": 7.58}, {"member": "2", "note": "[surface] + 2 CH₃OH → [vacancy] + Sr(OCH₃)₂ + 2 HF.", "r²SCAN+rVV10": 8.21, "HSE06-D3(BJ)": 8.01, "rev-vdW-DF2": 7.6, "RPBE": 6.51, "ωB97M-V": 8.28}], "agreement": {"margin": 0.03, "all methods but RPBE": {"on_each_member's_sign": {"agree": 2, "disagree": 0}, "on_each_pair's_order": {"agree": 1, "disagree": 0}}, "all methods": {"on_each_member's_sign": {"agree": 2, "disagree": 0}, "on_each_pair's_order": {"agree": 1, "disagree": 0}}, "HSE06-D3(BJ) against r²SCAN+rVV10": {"on_each_member's_sign": {"agree": 2, "disagree": 0}, "on_each_pair's_order": {"agree": 1, "disagree": 0}, "mean_difference": -0.19, "mean_absolute_difference_as_percent_of_the_mean_size": 2.4, "mean_absolute_difference_in_changes_between_members_as_percent_of_their_mean_size": 2.9}, "rev-vdW-DF2 against r²SCAN+rVV10": {"on_each_member's_sign": {"agree": 2, "disagree": 0}, "on_each_pair's_order": {"agree": 1, "disagree": 0}, "mean_difference": -0.605, "mean_absolute_difference_as_percent_of_the_mean_size": 7.7, "mean_absolute_difference_in_changes_between_members_as_percent_of_their_mean_size": 1.4}, "ωB97M-V against r²SCAN+rVV10": {"on_each_member's_sign": {"agree": 2, "disagree": 0}, "on_each_pair's_order": {"agree": 1, "disagree": 0}, "mean_difference": 0.07, "mean_absolute_difference_as_percent_of_the_mean_size": 0.9, "mean_absolute_difference_in_changes_between_members_as_percent_of_their_mean_size": 0.0}, "RPBE against r²SCAN+rVV10": {"on_each_member's_sign": {"agree": 2, "disagree": 0}, "on_each_pair's_order": {"agree": 1, "disagree": 0}, "mean_difference": -1.72, "mean_absolute_difference_as_percent_of_the_mean_size": 21.8, "mean_absolute_difference_in_changes_between_members_as_percent_of_their_mean_size": 4.3}}}, {"quantity": "the energy of the whole removal from the bulk crystal, in eV", "methods_and_checks": ["A model of a step in thermal atomic layer etching. Materials and reagents are varied systematically, so this pair needn't be a known or workable etch. Each value is the energy of its equation's right side less the left, so a large positive one is a very unfavourable step. What isn't in square brackets is a gas. Each gas is the one written molecule, though some would condense or form dimers, as those of Al and Ga do strongly. Plane-wave PAW DFT, with no zero-point terms. Learned potentials proposed the structures, r²SCAN+rVV10 converged them, and any other method is a single point on those. RPBE has no dispersion term, so can put a state that dispersion binds, as it does a large adsorbed molecule, far too high. This sort missed our check against the temperatures at which chlorosilanes and TiCl₄ begin to etch fluoride powders, which tests only an order. Over 17 cases, the energy of an atom's whole removal from one flat face in r²SCAN+rVV10 put 28 of 38 like pairs (74%) in the measured order, where the mark was 75% and chance gives 50%. Those cases rest on seven slabs, and no other ligand or sort of surface was tested. With two or more ligands on the atom, one search alone can miss a far lower form. "], "members": [{"member": "1", "note": "[Sr's share of the crystal] + CH₃OH → SrF(OCH₃) + HF.", "r²SCAN+rVV10": 5.35, "HSE06-D3(BJ)": 5.26, "rev-vdW-DF2": 4.89, "RPBE": 4.02, "ωB97M-V": 5.34}, {"member": "2", "note": "[Sr's share of the crystal] + 2 CH₃OH → Sr(OCH₃)₂ + 2 HF.", "r²SCAN+rVV10": 6.06, "HSE06-D3(BJ)": 5.94, "rev-vdW-DF2": 5.58, "RPBE": 4.75, "ωB97M-V": 6.04}], "agreement": {"margin": 0.03, "all methods but RPBE": {"on_each_member's_sign": {"agree": 2, "disagree": 0}, "on_each_pair's_order": {"agree": 1, "disagree": 0}}, "all methods": {"on_each_member's_sign": {"agree": 2, "disagree": 0}, "on_each_pair's_order": {"agree": 1, "disagree": 0}}, "HSE06-D3(BJ) against r²SCAN+rVV10": {"on_each_member's_sign": {"agree": 2, "disagree": 0}, "on_each_pair's_order": {"agree": 1, "disagree": 0}, "mean_difference": -0.105, "mean_absolute_difference_as_percent_of_the_mean_size": 1.8, "mean_absolute_difference_in_changes_between_members_as_percent_of_their_mean_size": 4.2}, "rev-vdW-DF2 against r²SCAN+rVV10": {"on_each_member's_sign": {"agree": 2, "disagree": 0}, "on_each_pair's_order": {"agree": 1, "disagree": 0}, "mean_difference": -0.47, "mean_absolute_difference_as_percent_of_the_mean_size": 8.2, "mean_absolute_difference_in_changes_between_members_as_percent_of_their_mean_size": 2.8}, "ωB97M-V against r²SCAN+rVV10": {"on_each_member's_sign": {"agree": 2, "disagree": 0}, "on_each_pair's_order": {"agree": 1, "disagree": 0}, "mean_difference": -0.015, "mean_absolute_difference_as_percent_of_the_mean_size": 0.3, "mean_absolute_difference_in_changes_between_members_as_percent_of_their_mean_size": 1.4}, "RPBE against r²SCAN+rVV10": {"on_each_member's_sign": {"agree": 2, "disagree": 0}, "on_each_pair's_order": {"agree": 1, "disagree": 0}, "mean_difference": -1.32, "mean_absolute_difference_as_percent_of_the_mean_size": 23.1, "mean_absolute_difference_in_changes_between_members_as_percent_of_their_mean_size": 2.8}}}, {"quantity": "the energy to take up the last ligand from another reagent, in eV", "methods_and_checks": ["A model of a step in thermal atomic layer etching. Materials and reagents are varied systematically, so this pair needn't be a known or workable etch. Each value is the energy of its equation's right side less the left, so a large positive one is a very unfavourable step. What isn't in square brackets is a gas. Each gas is the one written molecule, though some would condense or form dimers, as those of Al and Ga do strongly. Plane-wave PAW DFT, with no zero-point terms. Learned potentials proposed the structures, r²SCAN+rVV10 converged them, and any other method is a single point on those. RPBE has no dispersion term, so can put a state that dispersion binds, as it does a large adsorbed molecule, far too high. This sort missed our check against the temperatures at which chlorosilanes and TiCl₄ begin to etch fluoride powders, which tests only an order. Over 17 cases, the energy of an atom's whole removal from one flat face in r²SCAN+rVV10 put 28 of 38 like pairs (74%) in the measured order, where the mark was 75% and chance gives 50%. Those cases rest on seven slabs, and no other ligand or sort of surface was tested. With two or more ligands on the atom, one search alone can miss a far lower form. "], "members": [{"member": "1", "note": "[surface] + Si(CH₃)₃(OCH₃) → [Sr with 1 OCH₃] + SiF(CH₃)₃.", "r²SCAN+rVV10": 0.35, "HSE06-D3(BJ)": 0.28, "rev-vdW-DF2": 0.34, "RPBE": 0.39, "ωB97M-V": 0.36}, {"member": "2", "note": "[Sr with 1 OCH₃] + Si(CH₃)₃(OCH₃) → [Sr with 2 OCH₃] + SiF(CH₃)₃.", "r²SCAN+rVV10": 0.33, "HSE06-D3(BJ)": 0.29, "rev-vdW-DF2": 0.34, "RPBE": 0.47, "ωB97M-V": 0.35}], "agreement": {"margin": 0.03, "all methods but RPBE": {"on_each_member's_sign": {"agree": 2, "disagree": 0}, "on_each_pair's_order": {"agree": 0, "disagree": 0, "too_close_to_tell": 1}}, "all methods": {"on_each_member's_sign": {"agree": 2, "disagree": 0}, "on_each_pair's_order": {"agree": 0, "disagree": 0, "too_close_to_tell": 1}}, "HSE06-D3(BJ) against r²SCAN+rVV10": {"on_each_member's_sign": {"agree": 2, "disagree": 0}, "on_each_pair's_order": {"agree": 0, "disagree": 0, "too_close_to_tell": 1}, "mean_difference": -0.055, "mean_absolute_difference_as_percent_of_the_mean_size": 16.2, "mean_absolute_difference_in_changes_between_members_as_percent_of_their_mean_size": null}, "rev-vdW-DF2 against r²SCAN+rVV10": {"on_each_member's_sign": {"agree": 2, "disagree": 0}, "on_each_pair's_order": {"agree": 0, "disagree": 0, "too_close_to_tell": 1}, "mean_difference": 0.0, "mean_absolute_difference_as_percent_of_the_mean_size": 2.9, "mean_absolute_difference_in_changes_between_members_as_percent_of_their_mean_size": null}, "ωB97M-V against r²SCAN+rVV10": {"on_each_member's_sign": {"agree": 2, "disagree": 0}, "on_each_pair's_order": {"agree": 0, "disagree": 0, "too_close_to_tell": 1}, "mean_difference": 0.015, "mean_absolute_difference_as_percent_of_the_mean_size": 4.4, "mean_absolute_difference_in_changes_between_members_as_percent_of_their_mean_size": null}, "RPBE against r²SCAN+rVV10": {"on_each_member's_sign": {"agree": 2, "disagree": 0}, "on_each_pair's_order": {"agree": 0, "disagree": 0, "too_close_to_tell": 1}, "mean_difference": 0.09, "mean_absolute_difference_as_percent_of_the_mean_size": 26.5, "mean_absolute_difference_in_changes_between_members_as_percent_of_their_mean_size": null}}}, {"quantity": "the energy of the whole removal from this site by that reagent, in eV", "methods_and_checks": ["A model of a step in thermal atomic layer etching. Materials and reagents are varied systematically, so this pair needn't be a known or workable etch. Each value is the energy of its equation's right side less the left, so a large positive one is a very unfavourable step. What isn't in square brackets is a gas. Each gas is the one written molecule, though some would condense or form dimers, as those of Al and Ga do strongly. Plane-wave PAW DFT, with no zero-point terms. Learned potentials proposed the structures, r²SCAN+rVV10 converged them, and any other method is a single point on those. RPBE has no dispersion term, so can put a state that dispersion binds, as it does a large adsorbed molecule, far too high. This sort missed our check against the temperatures at which chlorosilanes and TiCl₄ begin to etch fluoride powders, which tests only an order. Over 17 cases, the energy of an atom's whole removal from one flat face in r²SCAN+rVV10 put 28 of 38 like pairs (74%) in the measured order, where the mark was 75% and chance gives 50%. Those cases rest on seven slabs, and no other ligand or sort of surface was tested. With two or more ligands on the atom, one search alone can miss a far lower form. "], "members": [{"member": "1", "note": "[surface] + Si(CH₃)₃(OCH₃) → [vacancy] + SrF(OCH₃) + SiF(CH₃)₃.", "r²SCAN+rVV10": 6.96, "HSE06-D3(BJ)": 6.82, "rev-vdW-DF2": 6.41, "RPBE": 5.17, "ωB97M-V": 7.06}, {"member": "2", "note": "[surface] + 2 Si(CH₃)₃(OCH₃) → [vacancy] + Sr(OCH₃)₂ + 2 SiF(CH₃)₃.", "r²SCAN+rVV10": 7.12, "HSE06-D3(BJ)": 6.99, "rev-vdW-DF2": 6.6, "RPBE": 5.28, "ωB97M-V": 7.25}], "agreement": {"margin": 0.03, "all methods but RPBE": {"on_each_member's_sign": {"agree": 2, "disagree": 0}, "on_each_pair's_order": {"agree": 1, "disagree": 0}}, "all methods": {"on_each_member's_sign": {"agree": 2, "disagree": 0}, "on_each_pair's_order": {"agree": 1, "disagree": 0}}, "HSE06-D3(BJ) against r²SCAN+rVV10": {"on_each_member's_sign": {"agree": 2, "disagree": 0}, "on_each_pair's_order": {"agree": 1, "disagree": 0}, "mean_difference": -0.135, "mean_absolute_difference_as_percent_of_the_mean_size": 1.9, "mean_absolute_difference_in_changes_between_members_as_percent_of_their_mean_size": 6.2}, "rev-vdW-DF2 against r²SCAN+rVV10": {"on_each_member's_sign": {"agree": 2, "disagree": 0}, "on_each_pair's_order": {"agree": 1, "disagree": 0}, "mean_difference": -0.535, "mean_absolute_difference_as_percent_of_the_mean_size": 7.6, "mean_absolute_difference_in_changes_between_members_as_percent_of_their_mean_size": 18.7}, "ωB97M-V against r²SCAN+rVV10": {"on_each_member's_sign": {"agree": 2, "disagree": 0}, "on_each_pair's_order": {"agree": 1, "disagree": 0}, "mean_difference": 0.115, "mean_absolute_difference_as_percent_of_the_mean_size": 1.6, "mean_absolute_difference_in_changes_between_members_as_percent_of_their_mean_size": 18.8}, "RPBE against r²SCAN+rVV10": {"on_each_member's_sign": {"agree": 2, "disagree": 0}, "on_each_pair's_order": {"agree": 1, "disagree": 0}, "mean_difference": -1.81, "mean_absolute_difference_as_percent_of_the_mean_size": 25.8, "mean_absolute_difference_in_changes_between_members_as_percent_of_their_mean_size": 31.2}}}]}